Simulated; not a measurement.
{"formula": "SrAu5", "space_group": "P6/mmm", "property": "surface energy and work function", "of": {"face": "(0 0 0 1)", "terminations": ["SrAu2, with 3 Au at 2.30 Å beneath it as cut", "3 Au, with SrAu2 at 2.30 Å beneath it as cut"]}, "method": {"name": "r²SCAN on a slab", "program": "dft", "known_error": "In our r²SCAN tests, work functions were 0.2 eV too low on average and up to 0.7 (37 faces of 16 crystals), and five elements' mean surface energies within 21% of measurement; compounds' are untested."}, "notes": ["The surface stress is rough: in our test on one face of a metal, it went from 0.8 to 1.9 N/m with the mesh and the thickness.", "The cut breaks 21.6 Au–Au (2.82 Å) and 21.6 Sr–Au (3.65 Å) bonds per nm², for the two new faces together.", "The slab's two sides differ, so its energy and stress are their means, and any pair of numbers is in the order of the terminations.", "The slab is bare and stoichiometric. A learned potential (PET-OMat) chose its cut and starting positions, from which r²SCAN relaxed it, with its middle held. A reconstruction may have been missed, and no other thickness was tried.", "The values leave out spin–orbit coupling."], "caution": "The crystal's structure or ground state is in some doubt; see the notes after the results.", "values": {"mean_surface_energy_J_per_m2": 0.9, "work_function_eV": [4.06, 4.81], "mean_tensile_surface_stress_averaged_over_directions_N_per_m": 1.6, "outer_atoms_move_out_from_slab_middle_A": [{"Sr": -0.1, "Au": 0.07}, {"Au": -0.05}]}, "structure": {"cell": {"a": 5.661, "c": 4.607}, "sites": [["Sr", "1a", 0, 0, 0], ["Au", "2c", "1/3", "2/3", 0], ["Au", "3g", 0.5, 0, 0.5]], "relaxed_in": "r²SCAN", "starting_structure": "a measured one from the Crystallography Open Database", "slab": {"atoms": 18, "thickness_A": 13.8, "surface_cell": {"a": 5.66, "b": 5.66, "gamma": 120.0}}}, "ground_state": {"method": "r²SCAN", "program": "dft", "energy_above_hull_meV_per_atom": 0, "magnetic_order": "none"}, "notes_on_the_results": {"notes": ["The remaining notes are on the crystal's structure and ground state.", "Learned potentials relaxed some other structures of this formula and put them higher, and DFT didn't calculate them, so one may still be lower."]}, "run_times": {"this_property": ["The learned potential PET-OMat, first guess at the structure, which DFT may not use (6 atoms): 12 s on 4 vCPUs (AMD EPYC).", "The learned potential PET-OMat, screening and relaxations of candidate slabs, 4 runs (at most 112 atoms): from 32 s (1 face) to 2.3 min (12 faces) on 16 vCPUs, summing to 4.4 min.", "r²SCAN relaxation in a fixed cell, 6 runs (cell with vacuum): from 16 s (18 atoms, 49 k-points, 4 steps) to 2.6 min (60 atoms, 15 k-points, 5 steps) on 16 vCPUs (AMD EPYC), summing to 6.9 min.", "r²SCAN single point, 7 runs: from 28 s (18 atoms, 120 k-points, cell with vacuum) to 2.6 min (60 atoms, 32 k-points, cell with vacuum) on 16 vCPUs (AMD EPYC), summing to 10 min.", "r²SCAN single point, 4 runs: from 14 s (6 atoms, 1,500 k-points) to 57 s (6 atoms, 1,728 k-points) on 4 vCPUs (AMD EPYC), summing to 2.8 min.", "Together these used 5.9 vCPU-hours.", "These runs were for 6 cuts of its faces together."]}}